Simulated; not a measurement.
{"formula": "Mg3In2Sn", "space_group": "P4/mmm", "property": "orbital make-up of the electronic states", "method": {"name": "r²SCAN, with Löwdin's projections of the states", "program": "our DFT code", "known_error": "In our tests on 61 crystals, our DFT code and VASP agreed within 0.05 eV on a centre and 1 point on a share nine times in ten, but another choice of orbitals often changes a share by 10 to 60% of itself, and typically moves a centre by 0.1 eV, or by 0.3 for an early metal's d and 0.7 for a metal's p."}, "notes": ["Our DFT code projects the states on free atoms' orbitals, made orthogonal by Löwdin's method, and our own script averages over energy, so counts and shares are approximate.", "A shell's centre is the mean energy of the middle 80% of its filled states, over all its element's atoms, and its marks are the means around their 10% and 90% points. Its count includes its share of the bonds, so a formally empty shell has one too.", "Energies are from the Fermi level, and states are counted down to −17 eV. A shell may have gaps between its marks, so its centre is a mean and needn't be a level. Weight in a distant band can pull a mark far out, and the centre too.", "Densities of states are of both spins, and are converged to about 5%, except beside narrow peaks and in dips. Those at the Fermi level are averaged over about 0.1 eV, so beside a steep edge they take in its tail.", "The rest of the states lies in shells that aren't named, such as most elements' outer s, or in no orbital, as between the atoms. Most metals' empty p shells aren't projected on, so their neighbours' counts and shares take in part of that weight.", "These states are calculated without spin–orbit coupling, which would split In 5p and Sn 5p."], "structure": {"cell": {"a": 3.244, "c": 13.071}, "sites": [["Mg", "1a", 0, 0, 0], ["Mg", "2g", 0, 0, 0.3308], ["In", "2h", 0.5, 0.5, 0.1658], ["Sn", "1d", 0.5, 0.5, 0.5]], "relaxed_in": "r²SCAN", "starting_structure": "a calculated one from the Alexandria database"}, "values": {"filled_shells": {"In 5s": {"electrons_per_atom": 1.4, "centre_eV": -5.45, "lower_mark_eV": -8.4, "upper_mark_eV": -1.5}, "In 5p": {"electrons_per_atom": 2.8, "centre_eV": -3.0, "lower_mark_eV": -6.8, "upper_mark_eV": -0.6}, "Sn 5s": {"electrons_per_atom": 1.7, "centre_eV": -7.25, "lower_mark_eV": -10.1, "upper_mark_eV": -2.1}, "Sn 5p": {"electrons_per_atom": 3.3, "centre_eV": -3.2, "lower_mark_eV": -7.1, "upper_mark_eV": -0.7}}, "states_at_the_fermi_level_per_eV_per_atom": 0.36, "mean_states_per_eV_per_atom_in_ranges_from_the_fermi_level": {"−1.5 to 0 eV": 0.36, "−0.3 to 0 eV": 0.36, "0 to 0.3 eV": 0.38, "0 to 1.5 eV": 0.4}, "shares_at_the_fermi_level_percent": {"In 5p": 37, "Sn 5p": 21, "In 5s": 8, "Sn 5s": 4, "the rest": 30}, "states_at_the_fermi_level_per_eV_per_atom_of_its_element": {"In 5s": 0.09, "In 5p": 0.4, "Sn 5s": 0.08, "Sn 5p": 0.47}}, "ground_state": {"method": "r²SCAN", "program": "our DFT code", "energy_above_hull_meV_per_atom": 68, "magnetic_order": "none"}, "notes_on_the_results": {"notes": ["Within 1.5 eV of the Fermi level the density of states, per eV and atom and averaged over about 0.1 eV, is highest (0.47) at the upper end of that range. Within 1.5 eV of the Fermi level it is lowest (0.33) at −0.55 eV."]}, "run_times": {"this_property": ["Our DFT code, r²SCAN single point with density of states (6 atoms, 363 k-points, 2,000-point k-mesh for the density of states): 23 s on 4 vCPUs (AMD EPYC)."]}}